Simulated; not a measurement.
{"material": "amorphous Mg₀.₇Al₀.₃O₁.₁₅ on GaSb", "family": "amorphous insulators on silicon, germanium and other cubic channels", "design": {"channel": "GaSb", "host": "Mg", "guest": "Al", "share": 0.3, "nitrogen": 0}, "what": "one periodic stack of amorphous Mg₀.₇Al₀.₃O₁.₁₅ and GaSb(001), with two interfaces", "formula": "Al28Ga48Mg65O119Sb40", "method": "A stack is periodic, with two abrupt interfaces on GaSb(001), and has no native oxide, interlayer, hydrogen or fixed charge. Both of the channel's faces end in Ga. The insulator has just enough extra anions to take the electrons of the faces' cut bonds. The insulator was melted and quenched between the faces by the learned potential PET-MAD, with every mass set to 25 u, under restraints that keep the channel whole, its back bonds free of anions, the anions apart and the film unpolarised. Then r²SCAN relaxed it for up to about eight steps at one k-point, with the channel's inner planes held, and lined up the two sides by the potentials at their atoms. The insulator's edges are medians over 6 cells of the glass alone, which PET-MAD quenched and r²SCAN relaxed. They are from PBE0 with 1/ε∞ of exact exchange, in one snapshot of PET-MAD's zero-point and 300 K vibrations. The channel's edges are HSE06's at r²SCAN's lattice, with the valence edge raised as spin–orbit coupling raises r²SCAN's. The code is our DFT code, but for the channel's lattice and spin–orbit shift and the glass's ε∞, which are VASP's.", "check_against_measurements": {"summary": "This method failed its check, against internal photoemission from one group on 12 channels and photoemission from seven groups on silicon. Between channels, a change in the insulator's conduction edge over the channel's valence edge was 0.68 eV off (root mean square), where 0.5 was allowed and predicting no change gives 0.70. A change of insulator was 0.69 eV off for electrons, against 0.64, and 0.87 for holes, against 0.92. Without silica, both were about twice as far off as predicting no change. Against internal photoemission, the conduction edges of insulators other than silica lay 0.5 eV too low on silicon, on average, and 0.5 eV too high on germanium. Barriers for holes were 0.7 eV too high on average, and Al₂O₃'s and HfO₂'s on silicon 0.9 to 2.3 eV too high. Nine of the alloy channels weren't compared, SiGe among them. The channel's gap, which the barrier for electrons subtracts, is unchecked, as are the density, the permittivity and the bonds.", "properties": {}}, "caveats": ["The potential feels no long-range field, and it sets where the ions near the interface end up, and so the interface's dipole. Melting eight pairs again in r²SCAN moved their mean barriers by up to 0.7 eV, and the standard errors leave that out.", "A stack has a gap if r²SCAN gives it over 0.3 eV at its one k-point. The others are averaged in, and the mean is unsound if they are the majority.", "By our own rule, a cell is partly crystallised if its cations' strongest Bragg peak is over half a perfect crystal's. Glassy ones have 0.15 to 0.4 of it, and some lie between.", "The hybrid's gaps of these glasses can miss those of real films by about 2 eV either way. Silica's is 9.9 eV against a measured 8.9 (Afanas'ev and Stesmans, 2000)."], "this_stack": {"electron_barrier_ev": 2.073, "hole_barrier_ev": 3.557, "r2scan_gap_at_one_k_point_ev": 1.145}, "mean_of_all_stacks": {"electron_barrier_ev": 2.157, "hole_barrier_ev": 3.474, "percent_with_a_gap": 90.0}, "partly_crystallised": false, "strongest_bragg_peak_of_the_cations": 0.161, "mean_atom_of_the_channel_faces": {"bonds_to_insulator_anions": 2.0, "bonds_to_insulator_cations": 0.312, "bonds_along_the_face": 0.0, "share_with_under_four_bonds": 0.0}, "largest_force_left_ev_angstrom": 0.074, "quench_ps": 13.8, "structure_from_learned_potential": {"lattice_angstrom": [[12.272, 0.0, 0.0], [0.0, 12.272, 0.0], [0.0, 0.0, 35.051]], "sites_fractional": [["Ga", 0.0585, 0.0209, 0.4399], ["Ga", 0.2386, 0.2254, 0.4376], ["Ga", 0.9818, 0.4942, 0.4388], ["Ga", 0.31, 0.7775, 0.4385], ["Ga", 0.4739, 0.993, 0.4286], ["Ga", 0.7907, 0.2865, 0.4433], ["Ga", 0.5539, 0.5448, 0.4383], ["Ga", 0.7447, 0.7364, 0.4375], ["Sb", 0.1305, 0.3802, 0.3982], ["Sb", 0.3675, 0.1298, 0.3874], ["Sb", 0.1449, 0.8696, 0.3956], ["Sb", 0.3973, 0.6294, 0.3935], ["Sb", 0.6367, 0.3778, 0.3986], ["Sb", 0.8916, 0.1275, 0.4005], ["Sb", 0.6351, 0.8827, 0.3953], ["Sb", 0.8732, 0.6226, 0.3914], ["Ga", 0.0048, 0.2543, 0.3526], ["Ga", 0.2477, 0.9966, 0.3474], ["Ga", 0.0042, 0.7522, 0.3511], ["Ga", 0.2555, 0.5031, 0.3523], ["Ga", 0.5061, 0.2555, 0.3504], ["Ga", 0.761, 0.0087, 0.3524], ["Ga", 0.5106, 0.7593, 0.3495], ["Ga", 0.7491, 0.4993, 0.349], ["Sb", 0.125, 0.125, 0.3064], ["Sb", 0.375, 0.375, 0.3064], ["Sb", 0.125, 0.625, 0.3064], ["Sb", 0.375, 0.875, 0.3064], ["Sb", 0.625, 0.125, 0.3064], ["Sb", 0.875, 0.375, 0.3064], ["Sb", 0.625, 0.625, 0.3064], ["Sb", 0.875, 0.875, 0.3064], ["Ga", 0.0, 0.0, 0.2626], ["Ga", 0.25, 0.25, 0.2626], ["Ga", 0.0, 0.5, 0.2626], ["Ga", 0.25, 0.75, 0.2626], ["Ga", 0.5, 0.0, 0.2626], ["Ga", 0.75, 0.25, 0.2626], ["Ga", 0.5, 0.5, 0.2626], ["Ga", 0.75, 0.75, 0.2626], ["Sb", 0.125, 0.375, 0.2188], ["Sb", 0.375, 0.125, 0.2188], ["Sb", 0.125, 0.875, 0.2188], ["Sb", 0.375, 0.625, 0.2188], ["Sb", 0.625, 0.375, 0.2188], ["Sb", 0.875, 0.125, 0.2188], ["Sb", 0.625, 0.875, 0.2188], ["Sb", 0.875, 0.625, 0.2188], ["Ga", 0.0, 0.25, 0.1751], ["Ga", 0.25, 0.0, 0.1751], ["Ga", 0.0, 0.75, 0.1751], ["Ga", 0.25, 0.5, 0.1751], ["Ga", 0.5, 0.25, 0.1751], ["Ga", 0.75, 0.0, 0.1751], ["Ga", 0.5, 0.75, 0.1751], ["Ga", 0.75, 0.5, 0.1751], ["Sb", 0.125, 0.125, 0.1313], ["Sb", 0.375, 0.375, 0.1313], ["Sb", 0.125, 0.625, 0.1313], ["Sb", 0.375, 0.875, 0.1313], ["Sb", 0.625, 0.125, 0.1313], ["Sb", 0.875, 0.375, 0.1313], ["Sb", 0.625, 0.625, 0.1313], ["Sb", 0.875, 0.875, 0.1313], ["Ga", 0.9959, 0.0067, 0.0875], ["Ga", 0.2499, 0.2541, 0.0858], ["Ga", 0.9979, 0.5016, 0.0854], ["Ga", 0.2442, 0.7543, 0.0899], ["Ga", 0.5016, 0.9999, 0.0891], ["Ga", 0.7443, 0.2597, 0.0841], ["Ga", 0.5068, 0.4927, 0.0842], ["Ga", 0.7545, 0.7452, 0.0866], ["Sb", 0.1398, 0.3951, 0.041], ["Sb", 0.3788, 0.1203, 0.043], ["Sb", 0.1217, 0.8767, 0.0453], ["Sb", 0.3651, 0.625, 0.0488], ["Sb", 0.6199, 0.3705, 0.0306], ["Sb", 0.8901, 0.1477, 0.0447], ["Sb", 0.628, 0.8775, 0.0466], ["Sb", 0.8675, 0.6168, 0.0379], ["Ga", 0.0209, 0.2809, 0.9951], ["Ga", 0.2844, 0.9589, 0.0051], ["Ga", 0.0136, 0.7364, 0.002], ["Ga", 0.226, 0.5601, 0.9948], ["Ga", 0.5091, 0.1975, 0.9883], ["Ga", 0.735, 0.0316, 0.0114], ["Ga", 0.4809, 0.7604, 0.0109], ["Ga", 0.787, 0.4627, 0.9842], ["O", 0.6952, 0.9641, 0.6182], ["Mg", 0.6223, 0.2784, 0.7244], ["Mg", 0.6839, 0.8774, 0.7351], ["Mg", 0.0169, 0.5536, 0.5533], ["Mg", 0.4292, 0.3723, 0.5014], ["Al", 0.6815, 0.9598, 0.9019], ["Mg", 0.095, 0.9801, 0.6081], ["O", 0.5611, 0.9106, 0.7029], ["Al", 0.5174, 0.6049, 0.5202], ["Mg", 0.5149, 0.793, 0.8631], ["Mg", 0.761, 0.1521, 0.9474], ["O", 0.6681, 0.9449, 0.5], ["Al", 0.5113, 0.3002, 0.5702], ["Mg", 0.9173, 0.3923, 0.9219], ["Mg", 0.8217, 0.477, 0.8156], ["Mg", 0.1689, 0.3328, 0.7858], ["Al", 0.3562, 0.7355, 0.5257], ["Mg", 0.3345, 0.0324, 0.6507], ["Mg", 0.7708, 0.7871, 0.8712], ["O", 0.0173, 0.9993, 0.921], ["O", 0.6174, 0.8935, 0.9395], ["Mg", 0.5146, 0.9087, 0.5006], ["O", 0.3177, 0.0768, 0.5254], ["Mg", 0.901, 0.434, 0.6391], ["O", 0.9177, 0.3842, 0.9782], ["Mg", 0.6464, 0.1037, 0.5031], ["Al", 0.3971, 0.7518, 0.8003], ["Al", 0.1405, 0.8244, 0.5571], ["O", 0.0345, 0.4651, 0.6027], ["O", 0.3912, 0.612, 0.5472], ["Mg", 0.4113, 0.8445, 0.713], ["O", 0.5404, 0.1997, 0.6876], ["Al", 0.0197, 0.5658, 0.7024], ["O", 0.9439, 0.4434, 0.6954], ["Mg", 0.4954, 0.0613, 0.7076], ["O", 0.1012, 0.964, 0.5499], ["O", 0.9576, 0.8617, 0.7606], ["Al", 0.7945, 0.1457, 0.7747], ["O", 0.3256, 0.3309, 0.7892], ["O", 0.6464, 0.1349, 0.9851], ["Al", 0.5938, 0.2255, 0.8224], ["O", 0.308, 0.9615, 0.6981], ["O", 0.6734, 0.4145, 0.6983], ["O", 0.132, 0.0845, 0.6486], ["O", 0.1349, 0.2732, 0.734], ["Al", 0.1444, 0.5008, 0.6347], ["Mg", 0.2987, 0.999, 0.7544], ["Mg", 0.8059, 0.0321, 0.5823], ["O", 0.1954, 0.1048, 0.8921], ["O", 0.7717, 0.5139, 0.6199], ["O", 0.8624, 0.24, 0.9191], ["Mg", 0.8388, 0.906, 0.6407], ["Mg", 0.3993, 0.5909, 0.736], ["O", 0.5, 0.1209, 0.8368], ["O", 0.5428, 0.5033, 0.9069], ["O", 0.1426, 0.0035, 0.7521], ["Mg", 0.7479, 0.6453, 0.5155], ["O", 0.9693, 0.8035, 0.9558], ["O", 0.6441, 0.8861, 0.8604], ["O", 0.1201, 0.7595, 0.8114], ["O", 0.1098, 0.6201, 0.7356], ["Al", 0.0342, 0.755, 0.6432], ["Al", 0.9066, 0.9258, 0.943], ["O", 0.6823, 0.6901, 0.9041], ["Mg", 0.4196, 0.5196, 0.59], ["Mg", 0.8139, 0.3884, 0.7259], ["O", 0.5711, 0.2998, 0.8667], ["O", 0.929, 0.0164, 0.6166], ["Mg", 0.2684, 0.3202, 0.7036], ["Al", 0.5697, 0.5681, 0.813], ["O", 0.6568, 0.635, 0.463], ["Mg", 0.986, 0.7593, 0.4853], ["O", 0.1085, 0.2213, 0.9563], ["Mg", 0.2127, 0.8389, 0.8505], ["Al", 0.742, 0.2555, 0.5464], ["Mg", 0.3106, 0.4494, 0.8284], ["O", 0.2872, 0.8401, 0.55], ["Al", 0.5931, 0.9191, 0.6527], ["Mg", 0.7899, 0.1881, 0.8716], ["O", 0.9145, 0.6609, 0.7133], ["Mg", 0.7478, 0.4709, 0.5667], ["O", 0.5474, 0.6732, 0.9738], ["Al", 0.4821, 0.4113, 0.8744], ["Mg", 0.5701, 0.058, 0.5934], ["O", 0.4018, 0.3888, 0.5562], ["O", 0.8214, 0.7691, 0.4846], ["O", 0.6489, 0.3463, 0.5661], ["O", 0.7687, 0.2405, 0.7391], ["Mg", 0.2665, 0.1651, 0.9414], ["O", 0.7258, 0.7748, 0.5558], ["O", 0.4063, 0.8821, 0.4563], ["Al", 0.9746, 0.2296, 0.8261], ["O", 0.1059, 0.8138, 0.6052], ["O", 0.471, 0.4731, 0.8287], ["O", 0.1441, 0.4842, 0.53], ["O", 0.6601, 0.6489, 0.6848], ["Mg", 0.0797, 0.9099, 0.7901], ["Al", 0.998, 0.7133, 0.836], ["Mg", 0.3448, 0.8437, 0.9328], ["O", 0.6329, 0.5686, 0.5442], ["O", 0.3283, 0.2142, 0.6584], ["O", 0.3393, 0.3977, 0.8814], ["O", 0.4311, 0.6967, 0.6968], ["O", 0.8607, 0.581, 0.5486], ["O", 0.5613, 0.7927, 0.6304], ["Mg", 0.0564, 0.1391, 0.7495], ["Al", 0.5354, 0.684, 0.6627], ["Al", 0.4693, 0.2368, 0.6467], ["O", 0.867, 0.9506, 0.5395], ["O", 0.4952, 0.3724, 0.6311], ["O", 0.7866, 0.8798, 0.6911], ["O", 0.5222, 0.7011, 0.8191], ["O", 0.5049, 0.0672, 0.475], ["O", 0.9325, 0.6035, 0.8134], ["O", 0.9792, 0.0793, 0.7052], ["O", 0.2741, 0.0253, 0.5998], ["Mg", 0.1691, 0.616, 0.7858], ["O", 0.7826, 0.5044, 0.7627], ["O", 0.1181, 0.2153, 0.8212], ["Al", 0.1589, 0.9815, 0.9175], ["O", 0.1211, 0.6558, 0.9756], ["O", 0.1662, 0.4129, 0.6728], ["O", 0.7583, 0.2296, 0.4941], ["Mg", 0.8076, 0.6675, 0.5934], ["O", 0.4988, 0.5725, 0.6349], ["O", 0.0083, 0.9267, 0.478], ["Mg", 0.2158, 0.4343, 0.9138], ["Mg", 0.1609, 0.6072, 0.4976], ["O", 0.4842, 0.5096, 0.4835], ["O", 0.3713, 0.8429, 0.8409], ["Al", 0.1818, 0.0969, 0.8408], ["Mg", 0.9544, 0.9709, 0.8658], ["O", 0.7405, 0.7613, 0.767], ["Al", 0.7694, 0.8664, 0.5194], ["Mg", 0.9755, 0.1251, 0.6534], ["O", 0.9649, 0.2789, 0.6409], ["Mg", 0.6312, 0.4706, 0.6477], ["Mg", 0.3968, 0.1885, 0.7933], ["O", 0.8248, 0.9176, 0.901], ["Mg", 0.8509, 0.6481, 0.7655], ["O", 0.6752, 0.1032, 0.9013], ["O", 0.1065, 0.9687, 0.8416], ["O", 0.0792, 0.7199, 0.5311], ["O", 0.5123, 0.2351, 0.5214], ["Mg", 0.4419, 0.5892, 0.9384], ["O", 0.5399, 0.5421, 0.7635], ["O", 0.4565, 0.7446, 0.9124], ["O", 0.3257, 0.6375, 0.7837], ["O", 0.1973, 0.8438, 0.9069], ["O", 0.3794, 0.4391, 0.7147], ["Mg", 0.0373, 0.4874, 0.8516], ["Mg", 0.5763, 0.8112, 0.5739], ["Mg", 0.4345, 0.9867, 0.8112], ["Mg", 0.8004, 0.7203, 0.6826], ["O", 0.9244, 0.3635, 0.8344], ["Mg", 0.4559, 0.4022, 0.7684], ["O", 0.4915, 0.0164, 0.6439], ["O", 0.3905, 0.86, 0.7679], ["O", 0.4859, 0.1878, 0.5988], ["Al", 0.9884, 0.9998, 0.5212], ["O", 0.7309, 0.1857, 0.8192], ["O", 0.377, 0.8494, 0.9867], ["Al", 0.4119, 0.1532, 0.4997], ["O", 0.5489, 0.2778, 0.7782], ["O", 0.2531, 0.005, 0.9548], ["Mg", 0.0855, 0.7213, 0.925], ["Mg", 0.1312, 0.9861, 0.6951], ["O", 0.1583, 0.4768, 0.8142], ["O", 0.4395, 0.0732, 0.7583], ["O", 0.0557, 0.8464, 0.6811], ["Mg", 0.0469, 0.3215, 0.6892], ["Mg", 0.012, 0.3052, 0.5873], ["O", 0.1523, 0.1234, 0.4622], ["O", 0.0019, 0.1411, 0.5197], ["O", 0.064, 0.4176, 0.901], ["O", 0.2743, 0.4958, 0.6134], ["Mg", 0.0115, 0.1709, 0.9133], ["Mg", 0.1654, 0.1401, 0.5266], ["Mg", 0.2367, 0.4028, 0.564], ["O", 0.2932, 0.0682, 0.8122], ["Mg", 0.6603, 0.5489, 0.7289], ["O", 0.9032, 0.8256, 0.8394], ["Mg", 0.8899, 0.9641, 0.7236], ["O", 0.888, 0.7506, 0.6326], ["O", 0.8252, 0.0136, 0.9686], ["O", 0.337, 0.2602, 0.4768], ["Mg", 0.0352, 0.7636, 0.7276], ["O", 0.046, 0.655, 0.8777], ["Mg", 0.224, 0.1804, 0.6165], ["O", 0.6888, 0.5357, 0.8444], ["O", 0.9349, 0.1637, 0.7839], ["O", 0.9056, 0.3762, 0.4625], ["O", 0.9404, 0.1315, 0.8613], ["O", 0.4883, 0.9498, 0.5584], ["O", 0.4335, 0.1892, 0.9416], ["Mg", 0.5231, 0.1645, 0.8935], ["Al", 0.3445, 0.9767, 0.5607], ["O", 0.7769, 0.4841, 0.9284], ["Mg", 0.3887, 0.4711, 0.6597], ["O", 0.5012, 0.7559, 0.519], ["O", 0.1625, 0.2552, 0.5717], ["Al", 0.6789, 0.5459, 0.8971], ["O", 0.2795, 0.7072, 0.4843], ["Mg", 0.9273, 0.2716, 0.5054], ["O", 0.7726, 0.0033, 0.7632], ["O", 0.2966, 0.5284, 0.9497], ["O", 0.0307, 0.6118, 0.466], ["Al", 0.5893, 0.7568, 0.9359], ["O", 0.8704, 0.3167, 0.5561], ["O", 0.6982, 0.1244, 0.5587], ["O", 0.0735, 0.6169, 0.6562], ["Mg", 0.8257, 0.8714, 0.7922]]}, "structure_after_r2scan": {"lattice_angstrom": [[12.272, 0.0, 0.0], [0.0, 12.272, 0.0], [0.0, 0.0, 35.051]], "sites_fractional": [["Ga", 0.0446, 0.0111, 0.44], ["Ga", 0.2251, 0.2154, 0.437], ["Ga", 0.9684, 0.484, 0.4388], ["Ga", 0.2968, 0.7662, 0.4386], ["Ga", 0.4621, 0.9823, 0.4284], ["Ga", 0.7785, 0.276, 0.4427], ["Ga", 0.5413, 0.5357, 0.4386], ["Ga", 0.7332, 0.7273, 0.4378], ["Sb", 0.1237, 0.3757, 0.3991], ["Sb", 0.3611, 0.1242, 0.3875], ["Sb", 0.1384, 0.8651, 0.3957], ["Sb", 0.3912, 0.6249, 0.3932], ["Sb", 0.6294, 0.3731, 0.3986], ["Sb", 0.8853, 0.1229, 0.4003], ["Sb", 0.6287, 0.8785, 0.3962], ["Sb", 0.866, 0.6183, 0.3915], ["Ga", 0.0011, 0.2507, 0.3527], ["Ga", 0.2428, 0.9914, 0.3472], ["Ga", 0.0001, 0.7484, 0.3514], ["Ga", 0.2512, 0.4985, 0.3525], ["Ga", 0.5015, 0.2512, 0.3507], ["Ga", 0.7566, 0.0046, 0.3525], ["Ga", 0.5067, 0.7555, 0.3497], ["Ga", 0.7438, 0.4947, 0.3489], ["Sb", 0.125, 0.125, 0.3064], ["Sb", 0.375, 0.375, 0.3064], ["Sb", 0.125, 0.625, 0.3064], ["Sb", 0.375, 0.875, 0.3064], ["Sb", 0.625, 0.125, 0.3064], ["Sb", 0.875, 0.375, 0.3064], ["Sb", 0.625, 0.625, 0.3064], ["Sb", 0.875, 0.875, 0.3064], ["Ga", 0.0, 0.0, 0.2626], ["Ga", 0.25, 0.25, 0.2626], ["Ga", 0.0, 0.5, 0.2626], ["Ga", 0.25, 0.75, 0.2626], ["Ga", 0.5, 0.0, 0.2626], ["Ga", 0.75, 0.25, 0.2626], ["Ga", 0.5, 0.5, 0.2626], ["Ga", 0.75, 0.75, 0.2626], ["Sb", 0.125, 0.375, 0.2188], ["Sb", 0.375, 0.125, 0.2188], ["Sb", 0.125, 0.875, 0.2188], ["Sb", 0.375, 0.625, 0.2188], ["Sb", 0.625, 0.375, 0.2188], ["Sb", 0.875, 0.125, 0.2188], ["Sb", 0.625, 0.875, 0.2188], ["Sb", 0.875, 0.625, 0.2188], ["Ga", 0.0, 0.25, 0.1751], ["Ga", 0.25, 0.0, 0.1751], ["Ga", 0.0, 0.75, 0.1751], ["Ga", 0.25, 0.5, 0.1751], ["Ga", 0.5, 0.25, 0.1751], ["Ga", 0.75, 0.0, 0.1751], ["Ga", 0.5, 0.75, 0.1751], ["Ga", 0.75, 0.5, 0.1751], ["Sb", 0.125, 0.125, 0.1313], ["Sb", 0.375, 0.375, 0.1313], ["Sb", 0.125, 0.625, 0.1313], ["Sb", 0.375, 0.875, 0.1313], ["Sb", 0.625, 0.125, 0.1313], ["Sb", 0.875, 0.375, 0.1313], ["Sb", 0.625, 0.625, 0.1313], ["Sb", 0.875, 0.875, 0.1313], ["Ga", 0.9941, 0.0084, 0.0879], ["Ga", 0.248, 0.2557, 0.0858], ["Ga", 0.9951, 0.5023, 0.0855], ["Ga", 0.2419, 0.7555, 0.0901], ["Ga", 0.4997, 0.001, 0.0892], ["Ga", 0.7432, 0.2604, 0.0843], ["Ga", 0.5048, 0.4931, 0.0841], ["Ga", 0.7526, 0.7453, 0.0866], ["Sb", 0.1327, 0.392, 0.0409], ["Sb", 0.3709, 0.1171, 0.0433], ["Sb", 0.1149, 0.875, 0.0459], ["Sb", 0.3583, 0.6217, 0.0493], ["Sb", 0.6132, 0.3661, 0.0309], ["Sb", 0.886, 0.146, 0.0442], ["Sb", 0.6218, 0.874, 0.0468], ["Sb", 0.86, 0.6121, 0.0383], ["Ga", 0.0123, 0.2786, 0.9943], ["Ga", 0.2752, 0.9573, 0.0054], ["Ga", 0.0045, 0.7342, 0.004], ["Ga", 0.2158, 0.5565, 0.9961], ["Ga", 0.4995, 0.1908, 0.9886], ["Ga", 0.7284, 0.0285, 0.0129], ["Ga", 0.4724, 0.7587, 0.0117], ["Ga", 0.7762, 0.4576, 0.985], ["O", 0.6757, 0.9547, 0.6187], ["Mg", 0.6012, 0.2708, 0.7246], ["Mg", 0.6638, 0.865, 0.7351], ["Mg", 0.9974, 0.5416, 0.5527], ["Mg", 0.4124, 0.3613, 0.5004], ["Al", 0.6678, 0.9504, 0.9037], ["Mg", 0.0746, 0.9675, 0.6079], ["O", 0.5427, 0.9025, 0.7028], ["Al", 0.4975, 0.5929, 0.521], ["Mg", 0.495, 0.7853, 0.8637], ["Mg", 0.7471, 0.1451, 0.9477], ["O", 0.6505, 0.9309, 0.4997], ["Al", 0.4939, 0.2868, 0.5681], ["Mg", 0.8999, 0.3854, 0.9222], ["Mg", 0.7988, 0.4657, 0.8172], ["Mg", 0.1478, 0.3223, 0.7849], ["Al", 0.3374, 0.7228, 0.5262], ["Mg", 0.3134, 0.0177, 0.6509], ["Mg", 0.7536, 0.7772, 0.8723], ["O", 0.004, 0.9939, 0.9217], ["O", 0.6047, 0.8851, 0.9417], ["Mg", 0.4972, 0.8958, 0.5005], ["O", 0.3001, 0.0642, 0.5251], ["Mg", 0.8794, 0.422, 0.639], ["O", 0.9062, 0.38, 0.9788], ["Mg", 0.6309, 0.0899, 0.5023], ["Al", 0.3792, 0.7466, 0.8004], ["Al", 0.1222, 0.8107, 0.5579], ["O", 0.0134, 0.4538, 0.6027], ["O", 0.3715, 0.5989, 0.5478], ["Mg", 0.3931, 0.8372, 0.7139], ["O", 0.5256, 0.1934, 0.686], ["Al", 0.9967, 0.5542, 0.7029], ["O", 0.9231, 0.431, 0.6957], ["Mg", 0.48, 0.0554, 0.7055], ["O", 0.0816, 0.9491, 0.5503], ["O", 0.9378, 0.8506, 0.7614], ["Al", 0.7754, 0.1362, 0.7746], ["O", 0.3038, 0.3184, 0.7903], ["O", 0.6374, 0.1309, 0.9872], ["Al", 0.5752, 0.2168, 0.8223], ["O", 0.2831, 0.9461, 0.6981], ["O", 0.6514, 0.4075, 0.6996], ["O", 0.1119, 0.072, 0.6485], ["O", 0.1139, 0.2613, 0.7337], ["Al", 0.1231, 0.4888, 0.6343], ["Mg", 0.2785, 0.9938, 0.7534], ["Mg", 0.7872, 0.0207, 0.5818], ["O", 0.183, 0.0952, 0.8913], ["O", 0.7498, 0.5026, 0.6205], ["O", 0.8475, 0.2335, 0.9196], ["Mg", 0.8186, 0.8932, 0.6406], ["Mg", 0.3793, 0.5831, 0.7363], ["O", 0.483, 0.1103, 0.8362], ["O", 0.5238, 0.4906, 0.9097], ["O", 0.122, 0.9931, 0.7522], ["Mg", 0.7295, 0.6334, 0.5154], ["O", 0.9573, 0.7994, 0.9582], ["O", 0.6263, 0.876, 0.863], ["O", 0.0998, 0.7486, 0.8119], ["O", 0.0851, 0.606, 0.7371], ["Al", 0.0138, 0.742, 0.6435], ["Al", 0.8941, 0.9202, 0.944], ["O", 0.6657, 0.6788, 0.9053], ["Mg", 0.402, 0.5051, 0.5907], ["Mg", 0.7924, 0.38, 0.7264], ["O", 0.5531, 0.2901, 0.867], ["O", 0.9094, 0.0031, 0.6165], ["Mg", 0.2478, 0.307, 0.7025], ["Al", 0.543, 0.5558, 0.8155], ["O", 0.6459, 0.6242, 0.4625], ["Mg", 0.9717, 0.7481, 0.4854], ["O", 0.0991, 0.2225, 0.9544], ["Mg", 0.1918, 0.8264, 0.8515], ["Al", 0.7242, 0.2438, 0.5454], ["Mg", 0.2863, 0.4219, 0.8328], ["O", 0.2686, 0.8274, 0.5506], ["Al", 0.573, 0.909, 0.6526], ["Mg", 0.7732, 0.1819, 0.8716], ["O", 0.8914, 0.6485, 0.7141], ["Mg", 0.7276, 0.4593, 0.5671], ["O", 0.5333, 0.6671, 0.9749], ["Al", 0.4616, 0.3984, 0.8774], ["Mg", 0.5503, 0.0475, 0.5933], ["O", 0.3843, 0.3764, 0.5556], ["O", 0.8072, 0.7576, 0.4854], ["O", 0.6308, 0.3341, 0.5652], ["O", 0.7474, 0.2317, 0.7396], ["Mg", 0.2569, 0.16, 0.9392], ["O", 0.7081, 0.7643, 0.5561], ["O", 0.3936, 0.8708, 0.4556], ["Al", 0.9558, 0.2189, 0.8262], ["O", 0.0869, 0.801, 0.606], ["O", 0.4421, 0.4653, 0.8328], ["O", 0.1239, 0.4698, 0.5294], ["O", 0.6378, 0.639, 0.6863], ["Mg", 0.061, 0.8989, 0.7902], ["Al", 0.9786, 0.7046, 0.8371], ["Mg", 0.329, 0.8371, 0.9343], ["O", 0.6137, 0.5588, 0.5451], ["O", 0.3099, 0.2017, 0.6587], ["O", 0.3195, 0.3737, 0.8858], ["O", 0.4121, 0.6896, 0.6978], ["O", 0.841, 0.5683, 0.549], ["O", 0.543, 0.7823, 0.6308], ["Mg", 0.0347, 0.127, 0.7486], ["Al", 0.5148, 0.6755, 0.6634], ["Al", 0.4497, 0.2295, 0.6461], ["O", 0.8492, 0.9409, 0.539], ["O", 0.4715, 0.3661, 0.632], ["O", 0.7671, 0.8669, 0.6913], ["O", 0.5003, 0.6906, 0.8206], ["O", 0.4884, 0.0552, 0.4752], ["O", 0.9108, 0.5926, 0.8164], ["O", 0.9573, 0.0675, 0.7049], ["O", 0.2558, 0.0137, 0.5997], ["Mg", 0.1523, 0.6055, 0.7862], ["O", 0.7622, 0.4938, 0.7642], ["O", 0.0993, 0.2069, 0.8221], ["Al", 0.1456, 0.9753, 0.9181], ["O", 0.1119, 0.6542, 0.9779], ["O", 0.1463, 0.3978, 0.6716], ["O", 0.7424, 0.2182, 0.4932], ["Mg", 0.7875, 0.6555, 0.5932], ["O", 0.4763, 0.5649, 0.636], ["O", 0.9934, 0.9154, 0.4777], ["Mg", 0.1952, 0.4213, 0.9173], ["Mg", 0.1453, 0.5938, 0.4976], ["O", 0.4685, 0.4999, 0.4833], ["O", 0.3502, 0.8338, 0.8417], ["Al", 0.1647, 0.0871, 0.8401], ["Mg", 0.9383, 0.9619, 0.8666], ["O", 0.7203, 0.7515, 0.7685], ["Al", 0.7526, 0.8545, 0.5195], ["Mg", 0.9551, 0.1125, 0.6531], ["O", 0.9439, 0.2666, 0.6407], ["Mg", 0.6087, 0.4626, 0.649], ["Mg", 0.3789, 0.1792, 0.7925], ["O", 0.8106, 0.9077, 0.9027], ["Mg", 0.8301, 0.6372, 0.767], ["O", 0.6615, 0.094, 0.9022], ["O", 0.089, 0.9592, 0.8418], ["O", 0.0624, 0.7057, 0.5317], ["O", 0.4949, 0.2232, 0.5205], ["Mg", 0.4263, 0.5828, 0.9402], ["O", 0.5166, 0.5298, 0.7659], ["O", 0.4404, 0.7383, 0.9137], ["O", 0.3049, 0.6392, 0.7815], ["O", 0.1822, 0.8371, 0.9084], ["O", 0.3564, 0.4297, 0.7154], ["Mg", 0.0176, 0.4778, 0.8515], ["Mg", 0.5576, 0.7991, 0.5739], ["Mg", 0.4153, 0.9777, 0.8101], ["Mg", 0.7794, 0.7076, 0.6825], ["O", 0.9035, 0.3519, 0.8355], ["Mg", 0.4302, 0.3922, 0.7683], ["O", 0.471, 0.0061, 0.6444], ["O", 0.381, 0.858, 0.7692], ["O", 0.4692, 0.1791, 0.5987], ["Al", 0.9718, 0.9878, 0.5209], ["O", 0.7122, 0.1768, 0.8193], ["O", 0.3661, 0.846, 0.9878], ["Al", 0.3944, 0.1406, 0.4993], ["O", 0.5276, 0.2711, 0.7789], ["O", 0.2415, 0.0005, 0.9549], ["Mg", 0.0707, 0.7158, 0.9268], ["Mg", 0.1104, 0.9717, 0.6949], ["O", 0.1408, 0.4659, 0.8151], ["O", 0.4165, 0.0717, 0.7549], ["O", 0.0324, 0.8329, 0.6816], ["Mg", 0.0259, 0.3095, 0.6886], ["Mg", 0.9933, 0.2941, 0.5873], ["O", 0.1388, 0.1139, 0.4618], ["O", 0.9869, 0.129, 0.519], ["O", 0.0453, 0.4132, 0.9015], ["O", 0.253, 0.4851, 0.6131], ["Mg", 0.9966, 0.1649, 0.9131], ["Mg", 0.1497, 0.1315, 0.5251], ["Mg", 0.2185, 0.3913, 0.5636], ["O", 0.2751, 0.0595, 0.8112], ["Mg", 0.6379, 0.5399, 0.731], ["O", 0.8843, 0.8171, 0.8402], ["Mg", 0.87, 0.9511, 0.7235], ["O", 0.8679, 0.7376, 0.6328], ["O", 0.8153, 0.0104, 0.9696], ["O", 0.319, 0.2488, 0.4773], ["Mg", 0.0126, 0.7508, 0.7282], ["O", 0.0296, 0.6534, 0.8794], ["Mg", 0.2052, 0.1676, 0.6163], ["O", 0.6643, 0.5226, 0.846], ["O", 0.9159, 0.1539, 0.7841], ["O", 0.892, 0.3658, 0.4622], ["O", 0.9219, 0.1218, 0.8618], ["O", 0.4694, 0.9379, 0.5587], ["O", 0.4244, 0.1799, 0.942], ["Mg", 0.5095, 0.153, 0.8931], ["Al", 0.3254, 0.9642, 0.5606], ["O", 0.759, 0.4756, 0.93], ["Mg", 0.3649, 0.4632, 0.6602], ["O", 0.4821, 0.7432, 0.5194], ["O", 0.144, 0.2436, 0.5718], ["Al", 0.6587, 0.5349, 0.8984], ["O", 0.2637, 0.695, 0.4842], ["Mg", 0.9118, 0.26, 0.5051], ["O", 0.7534, 0.9937, 0.7635], ["O", 0.2808, 0.5216, 0.9506], ["O", 0.0147, 0.6011, 0.4666], ["Al", 0.5745, 0.7493, 0.9365], ["O", 0.8526, 0.3038, 0.5557], ["O", 0.6798, 0.1131, 0.558], ["O", 0.0525, 0.6039, 0.6569], ["Mg", 0.8064, 0.8623, 0.7928]]}, "definitions": "The barrier for holes is the channel's valence edge less the insulator's, and that for electrons is the insulator's conduction edge less the channel's. By our own rule, the glass's valence edge passes over one filled level for every 20 anions, which in oxides usually puts it 0.2 to 0.7 eV under the highest, and with nitrogen can put it further. Its conduction edge passes over up to as many empty levels that are spread over fewer than ten atoms.", "run_times": ["r²SCAN and HSE06 on the channel's crystal in our DFT code (8 atoms): 64 s on 16 vCPUs (AMD EPYC).", "melt, quench and vibrations of the glass with PET-MAD, 6 runs (129 atoms): 3,215 to 3,412 s each on 4 vCPUs (AMD EPYC).", "r²SCAN relaxation of the glass in our DFT code, 6 runs (129 atoms): 93 to 545 s each on 16 vCPUs (AMD EPYC, Intel Xeon).", "levels of the glass in our DFT code, once with HSE06 and twice with dielectric-dependent PBE0, 6 runs (129 atoms): 276 to 616 s each on 16 vCPUs (AMD EPYC, Intel Xeon).", "melt and quench of the insulator on the channel with PET-MAD, 10 runs (300 atoms): 739 to 4,702 s each on 16 vCPUs (AMD EPYC, Intel Xeon).", "r²SCAN relaxation of the stack in our DFT code, 10 runs (300 atoms): 283 to 785 s each on 16 vCPUs (AMD EPYC, Intel Xeon)."]}